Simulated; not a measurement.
{"formula": "C6H3O3NI2", "space_group": "P-1", "property": "band gap under pressure", "method": {"name": "r²SCAN+rVV10, from cells of slightly less and more volume with the shape and atoms relaxed, at 0 K", "program": "dft", "known_error": "In our tests of r²SCAN on nine mostly stiff crystals without moments, the gap's dE/d ln V was on average 1.0 eV from the measured one and its dE/dP 7 meV per GPa, though a soft crystal's error per GPa can be many times that."}, "notes": ["Its molecules, chains or layers are only weakly bound to one another, so the modulus, and any slope per GPa, is rough.", "The slopes leave out spin–orbit coupling, which can change them."], "caution": "The crystal's structure or ground state is in some doubt; see the notes after the results.", "structure": {"cell": {"a": 7.855, "b": 7.985, "c": 7.985, "alpha": 70.82, "beta": 68.48, "gamma": 68.12}, "sites": [["C", "2i", 0.0304, 0.1618, 0.1158], ["C", "2i", 0.0452, 0.246, 0.9276], ["C", "2i", 0.1638, 1.0003, 0.1701], ["C", "2i", 0.2038, 0.1633, 0.7952], ["C", "2i", 0.3163, 0.922, 0.0344], ["C", "2i", 0.3392, 0.0028, 0.8474], ["H", "2i", 0.1505, 0.9338, 0.3143], ["H", "2i", 0.1866, 0.5529, 0.0294], ["H", "2i", 0.4603, 0.9392, 0.7455], ["O", "2i", 0.0838, 0.6027, 0.1311], ["O", "2i", 0.4133, 0.3191, 0.033], ["O", "2i", 0.4303, 0.6789, 0.2549], ["N", "2i", 0.4531, 0.7495, 0.0898], ["I", "2i", 0.2035, 0.7176, 0.6865], ["I", "2i", 0.23, 0.2781, 0.5148]], "relaxed_in": "r²SCAN+rVV10", "starting_structure": "a measured one from the Crystallography Open Database"}, "values": {"gap_slope_with_pressure_meV_per_GPa": -178, "gap_slope_with_log_volume_eV": 2.16, "least_direct_gap_slope_with_log_volume_eV": 2.38, "hydrostatic_bulk_modulus_GPa": 12.1}, "ground_state": {"method": "r²SCAN+rVV10", "program": "dft", "energy_above_hull_meV_per_atom": 482, "band_gap_eV": 1.85, "band_gap_with_spin_orbit_eV": 1.77, "magnetic_order": "none"}, "notes_on_the_results": {"notes": ["With 2% less and more volume (steps of 0.02 in ln V), and the shape and atoms relaxed, the pressure changes by +0.26 and −0.22 GPa, which is a bulk modulus of 12.1 GPa. Each 1% of volume changes a by 0.41%, b by 0.49% and c by 0.43%, and the angles too.", "The r²SCAN+rVV10 gap changes by −44 meV when squeezed and by +42 meV when stretched, so dE/d ln V is 2.16 eV and dE/dP is −178.0 meV per GPa.", "The least direct gap changes by −49 meV when squeezed and by +47 meV when stretched, so its dE/d ln V is 2.38 eV and its dE/dP is −196.9 meV per GPa.", "The remaining notes are on the crystal's structure and ground state.", "In our tests on crystals of molecules, so narrow a gap in r²SCAN+rVV10 was typically 25 to 40% narrower than HSE06's, which may itself be too narrow."]}, "run_times": {"this_property": ["r²SCAN+rVV10 relaxation in a fixed cell, 11 runs (30 atoms, 96 k-points): from 29 s (1 step) to 1.7 min (8 steps) on 16 vCPUs (Intel Xeon), summing to 12 min.", "r²SCAN+rVV10 single point with band energies, 3 runs (30 atoms, 3×3×3 k-mesh): from 23 s (bands at 50 k-points) to 26 s (bands at 75 k-points) on 16 vCPUs (Intel Xeon), summing to 75 s.", "Together these used 3.6 vCPU-hours."]}}